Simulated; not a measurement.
{"fragment": "cyclo[CH2CH2CH2CHCH2CH2CHCH]", "formula": "C8H13", "face": "η₂-CuAl(001)", "about": "Part of a network of reactions for the thermal atomic layer deposition of CuAl on itself. The slab was cut from the crystal at rev-vdW-DF2's lattice (a = 12.064, b = 4.085, c = 6.914 Å), and is 11.3 Å thick, with its lowest 70% of atoms held and Al and Cu outermost. That cell is monoclinic, with β = 124.9°. In rev-vdW-DF2 it had the lowest surface energy of 43 endings of 6 low-index faces that aren't polar, each in its smallest cell, at chemical potentials midway between those of the film's equilibria with its two neighbouring solids. In rev-vdW-DF2's tests of this slab with Cl, CO and an adatom, a finer k-mesh than the energies' moved an energy of adsorption by up to 0.02 eV (1.6%), a wider cell (where the site was the same) by 0.01 eV (1.1%), and more held layers by 0.05 eV (3.6%), where the percentages are of those energies' mean size. The film is taken to be this form of the crystal, though it may grow in another, or be amorphous.", "method": "Plane-wave PAW DFT. rev-vdW-DF2 made the structures and vibrations, from starts that learned potentials proposed, and r²SCAN+rVV10, optB88-vdW and RPBE are single points on those structures. optB88-vdW is close kin to rev-vdW-DF2, so their agreement shows little, and RPBE has no dispersion, so it binds large fragments too weakly. A star marks what is adsorbed. Each fragment is alone in its cell on a clean face, where a film that grows is crowded and rough. Energies are electronic, with no zero-point energy unless they say so. The slab is Al60Cu55, with its lowest 80 atoms held, in a cell of 1.23 nm² by 30 Å, with a dipole correction. Its k-mesh is 2×2 shifted for structures and 3×3 shifted for energies, which are extrapolated from a Gaussian smearing of 0.2 eV. Each energy had a search for lower electronic states. rev-vdW-DF2's also tested for a magnet, and the other methods have spin only where it found one. Free molecules and solids were relaxed in rev-vdW-DF2 too, in cells and meshes of their own, and each method has one cutoff for them and the slab. Atoms count as bonded within 1.22 times the sum of their covalent radii plus 0.1 Å, and hollows of different stacking aren't told apart. Wavenumbers are with the slab held still, so by the reduced mass the stretch of a bond to one of its atoms is too low, by up to about half where that atom is much the lighter.", "search": "The learned potential PET-MAD relaxed 112 starts, which were made by docking it at random sites. It then tried 96 changes to the lowest. Another learned potential relaxed 144 more starts. DFT relaxed 5 of the proposed structures.", "known_errors": ["Against 9 binding energies of H, O and small molecules on Ru, Rh and Ir, derived from measurements, the mean absolute error was 0.33 eV (29% of the mean size) in rev-vdW-DF2, 0.49 (43%) in r²SCAN+rVV10, 0.33 (29%) in optB88-vdW and 0.29 (25%) in RPBE. In rev-vdW-DF2, all of them were too strong. RPBE's error is mostly that of NH₃ and two alkanes, which it binds too weakly or not at all. In rev-vdW-DF2, 7 differences between them of over 0.2 eV (0.61 on average) were 25% off, and 100% had the right sign. So rev-vdW-DF2 missed our pass mark (0.2 eV and 25%, with differences under 50% off and 85% right in sign). Trends between faces are barely tested. No measured case had a halogen, a precursor or a large ligand, or was on Mo or a compound.", "A random 75 early fragments were searched again, about three times as hard and from another seed. In rev-vdW-DF2 that found a state over 0.1 eV lower (3% of a mean formation energy) in 6 of them, by at most 0.8 eV. The larger ones among them had had about 50 to 65 starts on PET-MAD, where later ones have 112."], "first_starts_that_became_something_else_on_PET-MAD": {"[CH]1[CH2][CH2][CH]2[CH2][CH2][CH2][CH]12*": 6, "[CH]1[CH2][CH2][CH2][CH]2[CH2][CH2][CH]12*": 5, "cyclo[CCH2CH2CH2CH2CH2CH2CH]*": 2}, "formation_energy_eV": {"reaction": "8 CH4(g) → cyclo[CH2CH2CH2CHCH2CH2CHCH]* + 9.5 H2(g)", "rev-vdW-DF2": 6.14, "r²SCAN+rVV10": 7.12, "optB88-vdW": 5.92, "RPBE": 8.75, "range": "2.83 eV, 41% of their mean size (1.20 eV without RPBE)", "signs": "agree"}, "in_rev-vdW-DF2": {"bonded": "C to 1 Al (×3)", "bonds_to_the_slab_Å": {"C1–Al(s)": [2.05], "C3–Al(s)": [2.06], "C14–Al(s)": [2.04]}, "own_bonds_Å": {"C1–C3": 1.55, "C3–C5": 1.54, "C5–C8": 1.53, "C8–C11": 1.53, "C11–C14": 1.54, "C14–C16": 1.53, "C1–C19": 1.54, "C16–C19": 1.53}, "bader_charge_e": -1.91, "bader_charges_e": {"C1": -0.58, "C3": -0.57, "C5": 0.05, "C8": 0.03, "C11": 0.04, "C14": -0.59, "C16": 0.04, "C19": 0.05}, "work_function_eV": {"clean": 4.09, "with_it": 4.14}, "largest_move_of_a_slab_atom_Å": 0.61, "poses_and_their_eV_above_it_on_the_structures_mesh": [["C to 1 Al (×3)", 0.0], ["C to 1 Al (×3)", 0.1], ["C to 1 Al", 0.22], ["C to 1 Al", 0.23], ["C to 1 Al", 0.38]], "structure_Å": "C1 0.00 0.00 2.12; H2 0.16 -1.08 2.29; C3 1.42 0.63 2.14; H4 2.12 -0.18 2.41; C5 1.70 1.74 3.17; H6 2.80 1.85 3.22; H7 1.41 1.41 4.19; C8 1.15 3.15 2.96; H9 1.75 3.84 3.58; H10 1.39 3.46 1.91; C11 -0.33 3.49 3.22; H12 -0.40 4.59 3.15; H13 -0.55 3.25 4.29; C14 -1.43 2.89 2.33; H15 -2.28 3.60 2.39; C16 -1.99 1.56 2.87; H17 -2.74 1.16 2.16; H18 -2.56 1.78 3.80; C19 -1.00 0.44 3.21; H20 -1.61 -0.44 3.48; H21 -0.46 0.71 4.13; Al(s) -0.84 -0.26 0.27; Al(s) 2.18 1.09 0.28; Al(s) -1.15 3.11 0.33"}, "run_times": ["a search for a fragment's poses with the learned potential PET-MAD (136 atoms): 1,031 s on 16 vCPUs (AMD EPYC).", "relaxations with a learned potential, and not DFT (136 atoms): 37 s on one shared H100.", "rev-vdW-DF2 relaxation of a slab, 6 runs (115 to 136 atoms): 109 to 879 s each on 16 vCPUs (AMD EPYC, Intel Xeon).", "rev-vdW-DF2 single point on a slab, with a search for lower electronic states, 3 runs (115 to 136 atoms): 36 to 704 s each on 16 vCPUs (AMD EPYC, Intel Xeon).", "r²SCAN+rVV10 single point on a slab, with a search for lower electronic states, 2 runs (115 to 136 atoms): 228 to 269 s each on 16 vCPUs (AMD EPYC).", "optB88-vdW single point on a slab, with a search for lower electronic states, 2 runs (115 to 136 atoms): 135 to 150 s each on 16 vCPUs (AMD EPYC, Intel Xeon).", "RPBE single point on a slab, with a search for lower electronic states, 2 runs (115 to 136 atoms): 65 to 85 s each on 16 vCPUs (AMD EPYC).", "rev-vdW-DF2 force constants of an adsorbate by finite differences in the DFT code, 4 runs (136 atoms): 749 to 1,467 s each on 16 vCPUs (AMD EPYC, Intel Xeon)."]}